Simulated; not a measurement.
{"formula": "K4Mg2SnGe", "space_group": "Amm2", "property": "relaxed structure and formation energy", "method": {"name": "r²SCAN", "program": "dft", "known_error": "On alloys and other crystals with few anions or none in our tests, it missed measured formation enthalpies by 0.05 eV per atom and volumes by 1.5% on average. Its competing phases and elements may have used any of our builds. Put on one zero, their energies agreed within 0.13 meV per atom in nine of ten, but about one magnetic run in fifty ended in another state."}, "notes": ["A learned potential took the relaxation's first steps, and DFT finished it. No distortion of lower symmetry was looked for, except any that an order of spins or orbitals brings, so the crystal may be unstable against one.", "The values with spin–orbit coupling rest on a further run, with no atom moved. All the others leave it out.", "The hull is built from a list of measured and predicted phases of these elements, in the same method. Most of those were relaxed by a learned potential and then loosely by DFT, which in a few left the potential's cell as it was.", "A label such as K1 counts that element's sites, in the structure's order.", "The formation energy is relative to bcc K, hcp Mg, grey Sn and diamond Ge.", "Our list of phases has no other structure of this formula, so none was compared."], "caution": "Some of these results are doubtful; see the notes after them.", "structure": {"cell": {"a": 6.409, "b": 10.838, "c": 8.538}, "sites": [["K", "4d", 0, 0.1682, 0], ["K", "4e", 0.5, 0.1716, 0.2679], ["Mg", "4c", 0.2566, 0, 0.6478], ["Sn", "2a", 0, 0, 0.3847], ["Ge", "2b", 0.5, 0, 0.8912]], "relaxed_in": "r²SCAN", "before_relaxation": {"source": "a calculated one from the Open Quantum Materials Database", "space_group": "Amm2", "cell": {"a": 6.427, "b": 10.848, "c": 8.556}, "sites": [["K", "4d", 0, 0.1697, 0], ["K", "4e", 0.5, 0.1735, 0.275], ["Mg", "4c", 0.2563, 0, 0.6499], ["Sn", "2a", 0, 0, 0.3832], ["Ge", "2b", 0.5, 0, 0.8968]]}}, "values": {"formation_energy_eV_per_atom": -0.202, "energy_above_hull_meV_per_atom": 23, "cohesive_energy_eV_per_atom": 1.95, "band_gap_eV": 0.31, "gap_is_direct": false, "least_direct_gap_eV": 0.62, "density_g_per_cm3": 2.22, "volume_Å3_per_atom": 37.07, "magnetic_order": "none", "formation_energy_with_spin_orbit_eV_per_atom": -0.203, "band_gap_with_spin_orbit_eV": 0.31, "least_direct_gap_with_spin_orbit_eV": 0.59, "dimensions_of_bonding": 3, "is_polar": true, "nearest_neighbours_Å": {"Mg–Ge": 2.6, "Mg–Sn": 2.78, "K–K": 3.64, "K–Ge": 3.71}, "neighbours": {"K1": "7 K at 3.64 to 4.62 Å, 2 Sn at 3.73 and 3.76 Å, 2 Ge at 3.80 Å and 4 Mg (2 at 3.88 and 2 at 4.15 Å)", "K2": "2 Ge at 3.71 Å, 7 K at 3.72 to 4.60 Å, 2 Sn at 3.84 Å and 4 Mg (2 at 4.02 and 2 at 4.05 Å)", "Mg": "1 Ge at 2.60 Å, 1 Sn at 2.78 Å (Ge–Mg–Sn 179°), 2 Mg at 3.12 and 3.29 Å and 8 K at 3.88 to 4.15 Å", "Sn": "2 Mg at 2.78 Å (72° apart) and 8 K (2 at 3.73, 2 at 3.76 and 4 at 3.84 Å)", "Ge": "2 Mg at 2.60 Å (74° apart) and 8 K (4 at 3.71 and 4 at 3.80 Å)"}, "lowest_mixture_of_other_formulas": [{"formula": "K2MgSn", "space_group": "Cmcm", "share_of_atoms": 0.5, "formation_energy_eV_per_atom": -0.247, "structure_is_from": "OQMD"}, {"formula": "Mg2Ge", "space_group": "Fm-3m", "share_of_atoms": 0.188, "formation_energy_eV_per_atom": -0.351, "structure_is_from": "the Materials Project"}, {"formula": "K", "share_of_atoms": 0.188}, {"formula": "KGe", "space_group": "P-43n", "share_of_atoms": 0.125, "formation_energy_eV_per_atom": -0.29, "structure_is_from": "the Materials Project"}], "energy_above_that_mixture_meV_per_atom": 23}, "notes_on_the_results": {"notes": ["With a gap as narrow as this crystal's, r²SCAN can put the wrong valley lowest, as it does in Ge.", "No moments survive from a start with parallel spins.", "The band gap is indirect, from the zone-boundary point k = (0, 1, 0) to Γ. The least direct gap lies at Γ. Here k is in the reciprocal axes of the conventional cell.", "In r²SCAN, a gap as narrow as this crystal's is often half the real one, or less."]}, "run_times": {"relaxation_and_ground_state": ["The learned potential PET-MAD, first guess at the structure, which DFT may not use (8 atoms): 14 s on 4 vCPUs (AMD EPYC).", "r²SCAN single point, 4 runs (8 atoms, 36 k-points): from 6 s (light settings) to 19 s (spin-polarised) on 4 vCPUs (Intel Xeon), summing to 44 s.", "r²SCAN relaxation (8 atoms, 72 k-points, 6 steps): 23 s on 4 vCPUs (Intel Xeon).", "r²SCAN relaxation (8 atoms, 144 k-points, 4 steps): 14 s on 16 vCPUs (Intel Xeon).", "r²SCAN single point with band energies (8 atoms, 105 k-points, bands at 96 k-points): 10 s on 16 vCPUs (Intel Xeon).", "r²SCAN single point with band energies (8 atoms, 105 k-points, bands at 8 k-points): 16 s on 4 vCPUs (Intel Xeon).", "r²SCAN+SOC single point with band energies (8 atoms, 36 k-points, bands at 11 k-points): 6 s on 16 vCPUs (AMD EPYC).", "Together these used 14 vCPU-minutes."]}}